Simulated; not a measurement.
{"series": "H at one Ga vacancy (at Ga6, a vacancy of Ga) in a stack of amorphous SiO₂ on amorphous InGaZnO₄ (model 2), by the number of passivating atoms", "what_changes": "the number of passivating atoms", "about": "These values are gathered from the members' own records, and the series may have further members that aren't given here. A pair of members is compared in the methods that have both. The methods disagree on it if two put it in opposite orders, each by more than any stated margin, and it's otherwise too close to tell if one is within that margin. Signs are counted likewise. A percentage is null where the mean size is within the margin. Agreement between methods doesn't show that they're right.", "quantities": [{"quantity": "the binding energy against the free atoms or radicals, in eV, with the Fermi level at mid-gap in amorphous InGaZnO₄", "methods_and_checks": ["Plane-wave PAW DFT, with waves that fade out about a cutoff of 510 eV and end at 561, the one k-point (¼, ¼, ¼) and 0.01 eV of Gaussian smearing. The meta-GGA r²SCAN and the screened hybrid HSE06 each relaxed all the atoms, at a fixed lattice. The learned potential PET-MAD proposed the forms. Each defect is in its lowest held charge, and a group such as OH is whole unless a note says otherwise. A layer's band edges are calculated apart, in the same functional on a k-mesh, and lined up by the potential at its inner atoms. They are the bulk material's, and lack a thin layer's confinement, though a monolayer's are those of the lone sheet. A crystal's have r²SCAN's shift from spin–orbit coupling, which nothing else has, and a glass's lie in the tails of its bands. Against 10 measured activation energies of H₂'s reaction with dangling bonds and of the H's loss, with zero-point terms, HSE06 was 0.35 eV off on average (16% of their size). That missed our marks, but beat predicting no change between like cases. The others' mean misses were: HISS 0.36 eV (17%), r²SCAN 0.39 eV (18%). At the Si and Ge of a channel, its barriers counted from H₂ in the gas were on average 0.33 eV too low (21%), and its energies to free an H atom 0.48 eV too high (18%). Some of the measured barriers count from H₂ dissolved in the oxide, which could move that first error by 0.1 eV (6%) either way. Those are all in Si, SiGe, SiC or SiO₂, and no other material's, passivant's or step's energy was checked. r²SCAN's anharmonic X–H stretches were on average 2.6% from 12 measured ones, some of them on free surfaces. That failed our check, as it did no better between like cases than predicting no change. Against 10 measured levels of dangling bonds at Si and SiC under SiO₂, HSE06 was 0.58 eV off on average (28% of the gap). That failed our check, as it did no better between like cases than predicting no change. On Si its +1/0 levels were on average 0.31 eV too low (28%), and its 0/−1 levels 0.13 eV too high (12%). On SiC those of a C adatom over a second-layer C, which may not be the measured centre, were 2.01 eV too high (62%). Against 46 measured levels of main-group defects in bulk crystals, placed in the middle of such stacks' channels, HSE06 gave a value for 43, and was 0.13 eV off on average (7% of the gap). That missed our marks, but beat predicting no change between like cases. Against 24 measured levels of transition metals placed likewise, HSE06 was 0.18 eV off on average (13% of the gap). That passed our check. Against 9 measured levels in insulators, which are less surely assigned, HSE06 gave a value for 7, and was 0.54 eV off on average (8% of the insulator's calculated gap), mostly too low. That missed our marks, but beat predicting no change between like cases. Against 36 measured valence offsets at insulators, HSE06 was 0.73 eV off on average (36% of their size), mostly too low. That missed our marks, but beat predicting no change between like cases. HSE06's isotropic hyperfine couplings were a median of 22% from 9 measured ones. That missed our marks, but beat predicting no change between like cases. For amorphous SiO₂ on amorphous InGaZnO₄ (model 2), the HSE06 barrier for holes from amorphous InGaZnO₄ into amorphous SiO₂, as a mean over its interfaces, is 0.48 eV (30%) under one laboratory's measurement."], "members": [{"member": "H", "note": "At mid-gap HSE06 has the charge +1 when bare, and +2 with the passivant. Bare: In HSE06's charge 0 and −1 a neighbouring In has moved into the vacant site and left its own, which makes another defect. So a level between such a charge and another joins two different defects. Bare: In HSE06's charge −2 and −3 a neighbouring Zn has moved into the vacant site and left its own, which makes another defect. So a level between such a charge and another joins two different defects. Bare: In HSE06 these atoms have left their sites in the clean stack, by up to 2.9 Å: in charge +1, O120 and O134; in charge 0, Zn58; in charge −1 and −3, In28 and Zn58; in charge −2, In28, Zn48 and Zn58. The energies and levels of such a charge include that rearrangement. Bare: In charge 0 and −2 the atoms ended in different forms in HSE06 and r²SCAN, so part of their difference is one of structure. Bare: In HSE06's charge +1, 0 and −1 the stack has rebonded well beyond the defect, and an atom over 5 Å away has moved by over 1 Å. Its energy and levels include that rearrangement. With the passivant: In HSE06's charge +1 and 0 a neighbouring In has moved into the vacant site and left its own, which makes another defect. So a level between such a charge and another joins two different defects. With the passivant: In HSE06 these atoms have left their sites in the clean stack, by up to 2.5 Å: in charge +2, O120 and O134; in charge +1 and 0, O120; in charge −1 and −2, In28. The energies and levels of such a charge include that rearrangement. With the passivant: In HSE06's charge +2, +1 and 0 the stack has rebonded well beyond the defect, and an atom over 5 Å away has moved by over 1 Å. Its energy and levels include that rearrangement.", "HSE06": 4.02, "HISS": 4.15, "r²SCAN": 4.4}, {"member": "2 H", "note": "At mid-gap HSE06 has the charge +1 when bare, and +1 with the passivant. Bare: In HSE06's charge 0 and −1 a neighbouring In has moved into the vacant site and left its own, which makes another defect. So a level between such a charge and another joins two different defects. Bare: In HSE06's charge −2 and −3 a neighbouring Zn has moved into the vacant site and left its own, which makes another defect. So a level between such a charge and another joins two different defects. Bare: In HSE06 these atoms have left their sites in the clean stack, by up to 2.9 Å: in charge +1, O120 and O134; in charge 0, Zn58; in charge −1 and −3, In28 and Zn58; in charge −2, In28, Zn48 and Zn58. The energies and levels of such a charge include that rearrangement. Bare: In charge 0 and −2 the atoms ended in different forms in HSE06 and r²SCAN, so part of their difference is one of structure. Bare: In HSE06's charge +1, 0 and −1 the stack has rebonded well beyond the defect, and an atom over 5 Å away has moved by over 1 Å. Its energy and levels include that rearrangement. With the passivant: In HSE06's charge +2 and +1 a neighbouring In has moved into the vacant site and left its own, which makes another defect. So a level between such a charge and another joins two different defects. With the passivant: In HSE06 these atoms have left their sites in the clean stack, by up to 2.7 Å: in charge +3, 0 and −1, O120 and O134; in charge +2, O120; in charge +1, In28 and O120. The energies and levels of such a charge include that rearrangement. With the passivant: In HSE06's charge +3 the stack has rebonded well beyond the defect, and an atom over 5 Å away has moved by over 1 Å. Its energy and levels include that rearrangement.", "HSE06": 8.07, "HISS": 8.27, "r²SCAN": 8.75}, {"member": "3 H", "note": "At mid-gap HSE06 has the charge +1 when bare, and 0 with the passivant. Bare: In HSE06's charge 0 and −1 a neighbouring In has moved into the vacant site and left its own, which makes another defect. So a level between such a charge and another joins two different defects. Bare: In HSE06's charge −2 and −3 a neighbouring Zn has moved into the vacant site and left its own, which makes another defect. So a level between such a charge and another joins two different defects. Bare: In HSE06 these atoms have left their sites in the clean stack, by up to 2.9 Å: in charge +1, O120 and O134; in charge 0, Zn58; in charge −1 and −3, In28 and Zn58; in charge −2, In28, Zn48 and Zn58. The energies and levels of such a charge include that rearrangement. Bare: In charge 0 and −2 the atoms ended in different forms in HSE06 and r²SCAN, so part of their difference is one of structure. Bare: In HSE06's charge +1, 0 and −1 the stack has rebonded well beyond the defect, and an atom over 5 Å away has moved by over 1 Å. Its energy and levels include that rearrangement. With the passivant: In HSE06 these atoms have left their sites in the clean stack, by up to 3.1 Å: in charge +4, +3, +1 and 0, O120 and O134; in charge +2, In28, O120 and O134. The energies and levels of such a charge include that rearrangement. With the passivant: In HSE06's charge +4, +3 and +1 the stack has rebonded well beyond the defect, and an atom over 5 Å away has moved by over 1 Å. Its energy and levels include that rearrangement. With the passivant: In HSE06 the far atoms' potential fits the model of charge +4 and +3 poorly, so its correction is less sure.", "HSE06": 12.55, "HISS": 12.95, "r²SCAN": 13.19}], "agreement": {"margin": 0.05, "all methods": {"on_each_member's_sign": {"agree": 3, "disagree": 0}, "on_each_pair's_order": {"agree": 3, "disagree": 0}}, "HISS against HSE06": {"on_each_member's_sign": {"agree": 3, "disagree": 0}, "on_each_pair's_order": {"agree": 3, "disagree": 0}, "mean_difference": 0.243, "mean_absolute_difference_as_percent_of_the_mean_size": 3.0, "mean_absolute_difference_in_changes_between_members_as_percent_of_their_mean_size": 3.2}, "r²SCAN against HSE06": {"on_each_member's_sign": {"agree": 3, "disagree": 0}, "on_each_pair's_order": {"agree": 3, "disagree": 0}, "mean_difference": 0.567, "mean_absolute_difference_as_percent_of_the_mean_size": 6.9, "mean_absolute_difference_in_changes_between_members_as_percent_of_their_mean_size": 3.5}}}, {"quantity": "the energy that passivation takes up, in eV, with atoms exchanged with their elements and the Fermi level at mid-gap in amorphous InGaZnO₄", "methods_and_checks": ["Plane-wave PAW DFT, with waves that fade out about a cutoff of 510 eV and end at 561, the one k-point (¼, ¼, ¼) and 0.01 eV of Gaussian smearing. The meta-GGA r²SCAN and the screened hybrid HSE06 each relaxed all the atoms, at a fixed lattice. The learned potential PET-MAD proposed the forms. Each defect is in its lowest held charge, and a group such as OH is whole unless a note says otherwise. A layer's band edges are calculated apart, in the same functional on a k-mesh, and lined up by the potential at its inner atoms. They are the bulk material's, and lack a thin layer's confinement, though a monolayer's are those of the lone sheet. A crystal's have r²SCAN's shift from spin–orbit coupling, which nothing else has, and a glass's lie in the tails of its bands. Against 10 measured activation energies of H₂'s reaction with dangling bonds and of the H's loss, with zero-point terms, HSE06 was 0.35 eV off on average (16% of their size). That missed our marks, but beat predicting no change between like cases. The others' mean misses were: HISS 0.36 eV (17%), r²SCAN 0.39 eV (18%). At the Si and Ge of a channel, its barriers counted from H₂ in the gas were on average 0.33 eV too low (21%), and its energies to free an H atom 0.48 eV too high (18%). Some of the measured barriers count from H₂ dissolved in the oxide, which could move that first error by 0.1 eV (6%) either way. Those are all in Si, SiGe, SiC or SiO₂, and no other material's, passivant's or step's energy was checked. r²SCAN's anharmonic X–H stretches were on average 2.6% from 12 measured ones, some of them on free surfaces. That failed our check, as it did no better between like cases than predicting no change. Against 10 measured levels of dangling bonds at Si and SiC under SiO₂, HSE06 was 0.58 eV off on average (28% of the gap). That failed our check, as it did no better between like cases than predicting no change. On Si its +1/0 levels were on average 0.31 eV too low (28%), and its 0/−1 levels 0.13 eV too high (12%). On SiC those of a C adatom over a second-layer C, which may not be the measured centre, were 2.01 eV too high (62%). Against 46 measured levels of main-group defects in bulk crystals, placed in the middle of such stacks' channels, HSE06 gave a value for 43, and was 0.13 eV off on average (7% of the gap). That missed our marks, but beat predicting no change between like cases. Against 24 measured levels of transition metals placed likewise, HSE06 was 0.18 eV off on average (13% of the gap). That passed our check. Against 9 measured levels in insulators, which are less surely assigned, HSE06 gave a value for 7, and was 0.54 eV off on average (8% of the insulator's calculated gap), mostly too low. That missed our marks, but beat predicting no change between like cases. Against 36 measured valence offsets at insulators, HSE06 was 0.73 eV off on average (36% of their size), mostly too low. That missed our marks, but beat predicting no change between like cases. HSE06's isotropic hyperfine couplings were a median of 22% from 9 measured ones. That missed our marks, but beat predicting no change between like cases. For amorphous SiO₂ on amorphous InGaZnO₄ (model 2), the HSE06 barrier for holes from amorphous InGaZnO₄ into amorphous SiO₂, as a mean over its interfaces, is 0.48 eV (30%) under one laboratory's measurement."], "members": [{"member": "H", "note": "At mid-gap HSE06 has the charge +1 when bare, and +2 with the passivant. Bare: In HSE06's charge 0 and −1 a neighbouring In has moved into the vacant site and left its own, which makes another defect. So a level between such a charge and another joins two different defects. Bare: In HSE06's charge −2 and −3 a neighbouring Zn has moved into the vacant site and left its own, which makes another defect. So a level between such a charge and another joins two different defects. Bare: In HSE06 these atoms have left their sites in the clean stack, by up to 2.9 Å: in charge +1, O120 and O134; in charge 0, Zn58; in charge −1 and −3, In28 and Zn58; in charge −2, In28, Zn48 and Zn58. The energies and levels of such a charge include that rearrangement. Bare: In charge 0 and −2 the atoms ended in different forms in HSE06 and r²SCAN, so part of their difference is one of structure. Bare: In HSE06's charge +1, 0 and −1 the stack has rebonded well beyond the defect, and an atom over 5 Å away has moved by over 1 Å. Its energy and levels include that rearrangement. With the passivant: In HSE06's charge +1 and 0 a neighbouring In has moved into the vacant site and left its own, which makes another defect. So a level between such a charge and another joins two different defects. With the passivant: In HSE06 these atoms have left their sites in the clean stack, by up to 2.5 Å: in charge +2, O120 and O134; in charge +1 and 0, O120; in charge −1 and −2, In28. The energies and levels of such a charge include that rearrangement. With the passivant: In HSE06's charge +2, +1 and 0 the stack has rebonded well beyond the defect, and an atom over 5 Å away has moved by over 1 Å. Its energy and levels include that rearrangement.", "r²SCAN": -2.07}, {"member": "2 H", "note": "At mid-gap HSE06 has the charge +1 when bare, and +1 with the passivant. Bare: In HSE06's charge 0 and −1 a neighbouring In has moved into the vacant site and left its own, which makes another defect. So a level between such a charge and another joins two different defects. Bare: In HSE06's charge −2 and −3 a neighbouring Zn has moved into the vacant site and left its own, which makes another defect. So a level between such a charge and another joins two different defects. Bare: In HSE06 these atoms have left their sites in the clean stack, by up to 2.9 Å: in charge +1, O120 and O134; in charge 0, Zn58; in charge −1 and −3, In28 and Zn58; in charge −2, In28, Zn48 and Zn58. The energies and levels of such a charge include that rearrangement. Bare: In charge 0 and −2 the atoms ended in different forms in HSE06 and r²SCAN, so part of their difference is one of structure. Bare: In HSE06's charge +1, 0 and −1 the stack has rebonded well beyond the defect, and an atom over 5 Å away has moved by over 1 Å. Its energy and levels include that rearrangement. With the passivant: In HSE06's charge +2 and +1 a neighbouring In has moved into the vacant site and left its own, which makes another defect. So a level between such a charge and another joins two different defects. With the passivant: In HSE06 these atoms have left their sites in the clean stack, by up to 2.7 Å: in charge +3, 0 and −1, O120 and O134; in charge +2, O120; in charge +1, In28 and O120. The energies and levels of such a charge include that rearrangement. With the passivant: In HSE06's charge +3 the stack has rebonded well beyond the defect, and an atom over 5 Å away has moved by over 1 Å. Its energy and levels include that rearrangement.", "HSE06": -3.54}, {"member": "3 H", "note": "At mid-gap HSE06 has the charge +1 when bare, and 0 with the passivant. Bare: In HSE06's charge 0 and −1 a neighbouring In has moved into the vacant site and left its own, which makes another defect. So a level between such a charge and another joins two different defects. Bare: In HSE06's charge −2 and −3 a neighbouring Zn has moved into the vacant site and left its own, which makes another defect. So a level between such a charge and another joins two different defects. Bare: In HSE06 these atoms have left their sites in the clean stack, by up to 2.9 Å: in charge +1, O120 and O134; in charge 0, Zn58; in charge −1 and −3, In28 and Zn58; in charge −2, In28, Zn48 and Zn58. The energies and levels of such a charge include that rearrangement. Bare: In charge 0 and −2 the atoms ended in different forms in HSE06 and r²SCAN, so part of their difference is one of structure. Bare: In HSE06's charge +1, 0 and −1 the stack has rebonded well beyond the defect, and an atom over 5 Å away has moved by over 1 Å. Its energy and levels include that rearrangement. With the passivant: In HSE06 these atoms have left their sites in the clean stack, by up to 3.1 Å: in charge +4, +3, +1 and 0, O120 and O134; in charge +2, In28, O120 and O134. The energies and levels of such a charge include that rearrangement. With the passivant: In HSE06's charge +4, +3 and +1 the stack has rebonded well beyond the defect, and an atom over 5 Å away has moved by over 1 Å. Its energy and levels include that rearrangement. With the passivant: In HSE06 the far atoms' potential fits the model of charge +4 and +3 poorly, so its correction is less sure.", "HSE06": -5.76, "HISS": -6.16, "r²SCAN": -6.18}]}, {"quantity": "the level +2/+1 with the passivant, in eV over the valence edge of amorphous InGaZnO₄", "methods_and_checks": ["Plane-wave PAW DFT, with waves that fade out about a cutoff of 510 eV and end at 561, the one k-point (¼, ¼, ¼) and 0.01 eV of Gaussian smearing. The meta-GGA r²SCAN and the screened hybrid HSE06 each relaxed all the atoms, at a fixed lattice. The learned potential PET-MAD proposed the forms. Each defect is in its lowest held charge, and a group such as OH is whole unless a note says otherwise. A layer's band edges are calculated apart, in the same functional on a k-mesh, and lined up by the potential at its inner atoms. They are the bulk material's, and lack a thin layer's confinement, though a monolayer's are those of the lone sheet. A crystal's have r²SCAN's shift from spin–orbit coupling, which nothing else has, and a glass's lie in the tails of its bands. Against 10 measured activation energies of H₂'s reaction with dangling bonds and of the H's loss, with zero-point terms, HSE06 was 0.35 eV off on average (16% of their size). That missed our marks, but beat predicting no change between like cases. The others' mean misses were: HISS 0.36 eV (17%), r²SCAN 0.39 eV (18%). At the Si and Ge of a channel, its barriers counted from H₂ in the gas were on average 0.33 eV too low (21%), and its energies to free an H atom 0.48 eV too high (18%). Some of the measured barriers count from H₂ dissolved in the oxide, which could move that first error by 0.1 eV (6%) either way. Those are all in Si, SiGe, SiC or SiO₂, and no other material's, passivant's or step's energy was checked. r²SCAN's anharmonic X–H stretches were on average 2.6% from 12 measured ones, some of them on free surfaces. That failed our check, as it did no better between like cases than predicting no change. Against 10 measured levels of dangling bonds at Si and SiC under SiO₂, HSE06 was 0.58 eV off on average (28% of the gap). That failed our check, as it did no better between like cases than predicting no change. On Si its +1/0 levels were on average 0.31 eV too low (28%), and its 0/−1 levels 0.13 eV too high (12%). On SiC those of a C adatom over a second-layer C, which may not be the measured centre, were 2.01 eV too high (62%). Against 46 measured levels of main-group defects in bulk crystals, placed in the middle of such stacks' channels, HSE06 gave a value for 43, and was 0.13 eV off on average (7% of the gap). That missed our marks, but beat predicting no change between like cases. Against 24 measured levels of transition metals placed likewise, HSE06 was 0.18 eV off on average (13% of the gap). That passed our check. Against 9 measured levels in insulators, which are less surely assigned, HSE06 gave a value for 7, and was 0.54 eV off on average (8% of the insulator's calculated gap), mostly too low. That missed our marks, but beat predicting no change between like cases. Against 36 measured valence offsets at insulators, HSE06 was 0.73 eV off on average (36% of their size), mostly too low. That missed our marks, but beat predicting no change between like cases. HSE06's isotropic hyperfine couplings were a median of 22% from 9 measured ones. That missed our marks, but beat predicting no change between like cases. For amorphous SiO₂ on amorphous InGaZnO₄ (model 2), the HSE06 barrier for holes from amorphous InGaZnO₄ into amorphous SiO₂, as a mean over its interfaces, is 0.48 eV (30%) under one laboratory's measurement."], "members": [{"member": "H", "note": "In HSE06 these two charges are never the lowest together. Bare: In HSE06's charge 0 and −1 a neighbouring In has moved into the vacant site and left its own, which makes another defect. So a level between such a charge and another joins two different defects. Bare: In HSE06's charge −2 and −3 a neighbouring Zn has moved into the vacant site and left its own, which makes another defect. So a level between such a charge and another joins two different defects. Bare: In HSE06 these atoms have left their sites in the clean stack, by up to 2.9 Å: in charge +1, O120 and O134; in charge 0, Zn58; in charge −1 and −3, In28 and Zn58; in charge −2, In28, Zn48 and Zn58. The energies and levels of such a charge include that rearrangement. Bare: In charge 0 and −2 the atoms ended in different forms in HSE06 and r²SCAN, so part of their difference is one of structure. Bare: In HSE06's charge +1, 0 and −1 the stack has rebonded well beyond the defect, and an atom over 5 Å away has moved by over 1 Å. Its energy and levels include that rearrangement. With the passivant: In HSE06's charge +1 and 0 a neighbouring In has moved into the vacant site and left its own, which makes another defect. So a level between such a charge and another joins two different defects. With the passivant: In HSE06 these atoms have left their sites in the clean stack, by up to 2.5 Å: in charge +2, O120 and O134; in charge +1 and 0, O120; in charge −1 and −2, In28. The energies and levels of such a charge include that rearrangement. With the passivant: In HSE06's charge +2, +1 and 0 the stack has rebonded well beyond the defect, and an atom over 5 Å away has moved by over 1 Å. Its energy and levels include that rearrangement.", "HSE06": 1.45, "HISS": 1.95, "TASK": 0.89, "r²SCAN": 0.43}, {"member": "2 H", "note": "Bare: In HSE06's charge 0 and −1 a neighbouring In has moved into the vacant site and left its own, which makes another defect. So a level between such a charge and another joins two different defects. Bare: In HSE06's charge −2 and −3 a neighbouring Zn has moved into the vacant site and left its own, which makes another defect. So a level between such a charge and another joins two different defects. Bare: In HSE06 these atoms have left their sites in the clean stack, by up to 2.9 Å: in charge +1, O120 and O134; in charge 0, Zn58; in charge −1 and −3, In28 and Zn58; in charge −2, In28, Zn48 and Zn58. The energies and levels of such a charge include that rearrangement. Bare: In charge 0 and −2 the atoms ended in different forms in HSE06 and r²SCAN, so part of their difference is one of structure. Bare: In HSE06's charge +1, 0 and −1 the stack has rebonded well beyond the defect, and an atom over 5 Å away has moved by over 1 Å. Its energy and levels include that rearrangement. With the passivant: In HSE06's charge +2 and +1 a neighbouring In has moved into the vacant site and left its own, which makes another defect. So a level between such a charge and another joins two different defects. With the passivant: In HSE06 these atoms have left their sites in the clean stack, by up to 2.7 Å: in charge +3, 0 and −1, O120 and O134; in charge +2, O120; in charge +1, In28 and O120. The energies and levels of such a charge include that rearrangement. With the passivant: In HSE06's charge +3 the stack has rebonded well beyond the defect, and an atom over 5 Å away has moved by over 1 Å. Its energy and levels include that rearrangement.", "HSE06": 1.06, "HISS": 1.53, "TASK": 0.21, "r²SCAN": 0.11}, {"member": "3 H", "note": "In HSE06 these two charges are never the lowest together. Bare: In HSE06's charge 0 and −1 a neighbouring In has moved into the vacant site and left its own, which makes another defect. So a level between such a charge and another joins two different defects. Bare: In HSE06's charge −2 and −3 a neighbouring Zn has moved into the vacant site and left its own, which makes another defect. So a level between such a charge and another joins two different defects. Bare: In HSE06 these atoms have left their sites in the clean stack, by up to 2.9 Å: in charge +1, O120 and O134; in charge 0, Zn58; in charge −1 and −3, In28 and Zn58; in charge −2, In28, Zn48 and Zn58. The energies and levels of such a charge include that rearrangement. Bare: In charge 0 and −2 the atoms ended in different forms in HSE06 and r²SCAN, so part of their difference is one of structure. Bare: In HSE06's charge +1, 0 and −1 the stack has rebonded well beyond the defect, and an atom over 5 Å away has moved by over 1 Å. Its energy and levels include that rearrangement. With the passivant: In HSE06 these atoms have left their sites in the clean stack, by up to 3.1 Å: in charge +4, +3, +1 and 0, O120 and O134; in charge +2, In28, O120 and O134. The energies and levels of such a charge include that rearrangement. With the passivant: In HSE06's charge +4, +3 and +1 the stack has rebonded well beyond the defect, and an atom over 5 Å away has moved by over 1 Å. Its energy and levels include that rearrangement. With the passivant: In HSE06 the far atoms' potential fits the model of charge +4 and +3 poorly, so its correction is less sure."}]}, {"quantity": "the level +2/0 with the passivant, in eV over the valence edge of amorphous InGaZnO₄", "methods_and_checks": ["Plane-wave PAW DFT, with waves that fade out about a cutoff of 510 eV and end at 561, the one k-point (¼, ¼, ¼) and 0.01 eV of Gaussian smearing. The meta-GGA r²SCAN and the screened hybrid HSE06 each relaxed all the atoms, at a fixed lattice. The learned potential PET-MAD proposed the forms. Each defect is in its lowest held charge, and a group such as OH is whole unless a note says otherwise. A layer's band edges are calculated apart, in the same functional on a k-mesh, and lined up by the potential at its inner atoms. They are the bulk material's, and lack a thin layer's confinement, though a monolayer's are those of the lone sheet. A crystal's have r²SCAN's shift from spin–orbit coupling, which nothing else has, and a glass's lie in the tails of its bands. Against 10 measured activation energies of H₂'s reaction with dangling bonds and of the H's loss, with zero-point terms, HSE06 was 0.35 eV off on average (16% of their size). That missed our marks, but beat predicting no change between like cases. The others' mean misses were: HISS 0.36 eV (17%), r²SCAN 0.39 eV (18%). At the Si and Ge of a channel, its barriers counted from H₂ in the gas were on average 0.33 eV too low (21%), and its energies to free an H atom 0.48 eV too high (18%). Some of the measured barriers count from H₂ dissolved in the oxide, which could move that first error by 0.1 eV (6%) either way. Those are all in Si, SiGe, SiC or SiO₂, and no other material's, passivant's or step's energy was checked. r²SCAN's anharmonic X–H stretches were on average 2.6% from 12 measured ones, some of them on free surfaces. That failed our check, as it did no better between like cases than predicting no change. Against 10 measured levels of dangling bonds at Si and SiC under SiO₂, HSE06 was 0.58 eV off on average (28% of the gap). That failed our check, as it did no better between like cases than predicting no change. On Si its +1/0 levels were on average 0.31 eV too low (28%), and its 0/−1 levels 0.13 eV too high (12%). On SiC those of a C adatom over a second-layer C, which may not be the measured centre, were 2.01 eV too high (62%). Against 46 measured levels of main-group defects in bulk crystals, placed in the middle of such stacks' channels, HSE06 gave a value for 43, and was 0.13 eV off on average (7% of the gap). That missed our marks, but beat predicting no change between like cases. Against 24 measured levels of transition metals placed likewise, HSE06 was 0.18 eV off on average (13% of the gap). That passed our check. Against 9 measured levels in insulators, which are less surely assigned, HSE06 gave a value for 7, and was 0.54 eV off on average (8% of the insulator's calculated gap), mostly too low. That missed our marks, but beat predicting no change between like cases. Against 36 measured valence offsets at insulators, HSE06 was 0.73 eV off on average (36% of their size), mostly too low. That missed our marks, but beat predicting no change between like cases. HSE06's isotropic hyperfine couplings were a median of 22% from 9 measured ones. That missed our marks, but beat predicting no change between like cases. For amorphous SiO₂ on amorphous InGaZnO₄ (model 2), the HSE06 barrier for holes from amorphous InGaZnO₄ into amorphous SiO₂, as a mean over its interfaces, is 0.48 eV (30%) under one laboratory's measurement."], "members": [{"member": "H", "note": "Bare: In HSE06's charge 0 and −1 a neighbouring In has moved into the vacant site and left its own, which makes another defect. So a level between such a charge and another joins two different defects. Bare: In HSE06's charge −2 and −3 a neighbouring Zn has moved into the vacant site and left its own, which makes another defect. So a level between such a charge and another joins two different defects. Bare: In HSE06 these atoms have left their sites in the clean stack, by up to 2.9 Å: in charge +1, O120 and O134; in charge 0, Zn58; in charge −1 and −3, In28 and Zn58; in charge −2, In28, Zn48 and Zn58. The energies and levels of such a charge include that rearrangement. Bare: In charge 0 and −2 the atoms ended in different forms in HSE06 and r²SCAN, so part of their difference is one of structure. Bare: In HSE06's charge +1, 0 and −1 the stack has rebonded well beyond the defect, and an atom over 5 Å away has moved by over 1 Å. Its energy and levels include that rearrangement. With the passivant: In HSE06's charge +1 and 0 a neighbouring In has moved into the vacant site and left its own, which makes another defect. So a level between such a charge and another joins two different defects. With the passivant: In HSE06 these atoms have left their sites in the clean stack, by up to 2.5 Å: in charge +2, O120 and O134; in charge +1 and 0, O120; in charge −1 and −2, In28. The energies and levels of such a charge include that rearrangement. With the passivant: In HSE06's charge +2, +1 and 0 the stack has rebonded well beyond the defect, and an atom over 5 Å away has moved by over 1 Å. Its energy and levels include that rearrangement.", "HSE06": 1.4, "HISS": 1.89, "TASK": 0.68, "r²SCAN": 0.44}, {"member": "3 H", "note": "Bare: In HSE06's charge 0 and −1 a neighbouring In has moved into the vacant site and left its own, which makes another defect. So a level between such a charge and another joins two different defects. Bare: In HSE06's charge −2 and −3 a neighbouring Zn has moved into the vacant site and left its own, which makes another defect. So a level between such a charge and another joins two different defects. Bare: In HSE06 these atoms have left their sites in the clean stack, by up to 2.9 Å: in charge +1, O120 and O134; in charge 0, Zn58; in charge −1 and −3, In28 and Zn58; in charge −2, In28, Zn48 and Zn58. The energies and levels of such a charge include that rearrangement. Bare: In charge 0 and −2 the atoms ended in different forms in HSE06 and r²SCAN, so part of their difference is one of structure. Bare: In HSE06's charge +1, 0 and −1 the stack has rebonded well beyond the defect, and an atom over 5 Å away has moved by over 1 Å. Its energy and levels include that rearrangement. With the passivant: In HSE06 these atoms have left their sites in the clean stack, by up to 3.1 Å: in charge +4, +3, +1 and 0, O120 and O134; in charge +2, In28, O120 and O134. The energies and levels of such a charge include that rearrangement. With the passivant: In HSE06's charge +4, +3 and +1 the stack has rebonded well beyond the defect, and an atom over 5 Å away has moved by over 1 Å. Its energy and levels include that rearrangement. With the passivant: In HSE06 the far atoms' potential fits the model of charge +4 and +3 poorly, so its correction is less sure.", "HSE06": 0.96, "HISS": 1.41, "r²SCAN": 0.03}]}, {"quantity": "the level +1/0 with the passivant, in eV over the valence edge of amorphous InGaZnO₄", "methods_and_checks": ["Plane-wave PAW DFT, with waves that fade out about a cutoff of 510 eV and end at 561, the one k-point (¼, ¼, ¼) and 0.01 eV of Gaussian smearing. The meta-GGA r²SCAN and the screened hybrid HSE06 each relaxed all the atoms, at a fixed lattice. The learned potential PET-MAD proposed the forms. Each defect is in its lowest held charge, and a group such as OH is whole unless a note says otherwise. A layer's band edges are calculated apart, in the same functional on a k-mesh, and lined up by the potential at its inner atoms. They are the bulk material's, and lack a thin layer's confinement, though a monolayer's are those of the lone sheet. A crystal's have r²SCAN's shift from spin–orbit coupling, which nothing else has, and a glass's lie in the tails of its bands. Against 10 measured activation energies of H₂'s reaction with dangling bonds and of the H's loss, with zero-point terms, HSE06 was 0.35 eV off on average (16% of their size). That missed our marks, but beat predicting no change between like cases. The others' mean misses were: HISS 0.36 eV (17%), r²SCAN 0.39 eV (18%). At the Si and Ge of a channel, its barriers counted from H₂ in the gas were on average 0.33 eV too low (21%), and its energies to free an H atom 0.48 eV too high (18%). Some of the measured barriers count from H₂ dissolved in the oxide, which could move that first error by 0.1 eV (6%) either way. Those are all in Si, SiGe, SiC or SiO₂, and no other material's, passivant's or step's energy was checked. r²SCAN's anharmonic X–H stretches were on average 2.6% from 12 measured ones, some of them on free surfaces. That failed our check, as it did no better between like cases than predicting no change. Against 10 measured levels of dangling bonds at Si and SiC under SiO₂, HSE06 was 0.58 eV off on average (28% of the gap). That failed our check, as it did no better between like cases than predicting no change. On Si its +1/0 levels were on average 0.31 eV too low (28%), and its 0/−1 levels 0.13 eV too high (12%). On SiC those of a C adatom over a second-layer C, which may not be the measured centre, were 2.01 eV too high (62%). Against 46 measured levels of main-group defects in bulk crystals, placed in the middle of such stacks' channels, HSE06 gave a value for 43, and was 0.13 eV off on average (7% of the gap). That missed our marks, but beat predicting no change between like cases. Against 24 measured levels of transition metals placed likewise, HSE06 was 0.18 eV off on average (13% of the gap). That passed our check. Against 9 measured levels in insulators, which are less surely assigned, HSE06 gave a value for 7, and was 0.54 eV off on average (8% of the insulator's calculated gap), mostly too low. That missed our marks, but beat predicting no change between like cases. Against 36 measured valence offsets at insulators, HSE06 was 0.73 eV off on average (36% of their size), mostly too low. That missed our marks, but beat predicting no change between like cases. HSE06's isotropic hyperfine couplings were a median of 22% from 9 measured ones. That missed our marks, but beat predicting no change between like cases. For amorphous SiO₂ on amorphous InGaZnO₄ (model 2), the HSE06 barrier for holes from amorphous InGaZnO₄ into amorphous SiO₂, as a mean over its interfaces, is 0.48 eV (30%) under one laboratory's measurement."], "members": [{"member": "H", "note": "In HSE06 these two charges are never the lowest together. Bare: In HSE06's charge 0 and −1 a neighbouring In has moved into the vacant site and left its own, which makes another defect. So a level between such a charge and another joins two different defects. Bare: In HSE06's charge −2 and −3 a neighbouring Zn has moved into the vacant site and left its own, which makes another defect. So a level between such a charge and another joins two different defects. Bare: In HSE06 these atoms have left their sites in the clean stack, by up to 2.9 Å: in charge +1, O120 and O134; in charge 0, Zn58; in charge −1 and −3, In28 and Zn58; in charge −2, In28, Zn48 and Zn58. The energies and levels of such a charge include that rearrangement. Bare: In charge 0 and −2 the atoms ended in different forms in HSE06 and r²SCAN, so part of their difference is one of structure. Bare: In HSE06's charge +1, 0 and −1 the stack has rebonded well beyond the defect, and an atom over 5 Å away has moved by over 1 Å. Its energy and levels include that rearrangement. With the passivant: In HSE06's charge +1 and 0 a neighbouring In has moved into the vacant site and left its own, which makes another defect. So a level between such a charge and another joins two different defects. With the passivant: In HSE06 these atoms have left their sites in the clean stack, by up to 2.5 Å: in charge +2, O120 and O134; in charge +1 and 0, O120; in charge −1 and −2, In28. The energies and levels of such a charge include that rearrangement. With the passivant: In HSE06's charge +2, +1 and 0 the stack has rebonded well beyond the defect, and an atom over 5 Å away has moved by over 1 Å. Its energy and levels include that rearrangement.", "HSE06": 1.36, "HISS": 1.84, "TASK": 0.47, "r²SCAN": 0.45}, {"member": "2 H", "note": "In HSE06 these two charges are never the lowest together. Bare: In HSE06's charge 0 and −1 a neighbouring In has moved into the vacant site and left its own, which makes another defect. So a level between such a charge and another joins two different defects. Bare: In HSE06's charge −2 and −3 a neighbouring Zn has moved into the vacant site and left its own, which makes another defect. So a level between such a charge and another joins two different defects. Bare: In HSE06 these atoms have left their sites in the clean stack, by up to 2.9 Å: in charge +1, O120 and O134; in charge 0, Zn58; in charge −1 and −3, In28 and Zn58; in charge −2, In28, Zn48 and Zn58. The energies and levels of such a charge include that rearrangement. Bare: In charge 0 and −2 the atoms ended in different forms in HSE06 and r²SCAN, so part of their difference is one of structure. Bare: In HSE06's charge +1, 0 and −1 the stack has rebonded well beyond the defect, and an atom over 5 Å away has moved by over 1 Å. Its energy and levels include that rearrangement. With the passivant: In HSE06's charge +2 and +1 a neighbouring In has moved into the vacant site and left its own, which makes another defect. So a level between such a charge and another joins two different defects. With the passivant: In HSE06 these atoms have left their sites in the clean stack, by up to 2.7 Å: in charge +3, 0 and −1, O120 and O134; in charge +2, O120; in charge +1, In28 and O120. The energies and levels of such a charge include that rearrangement. With the passivant: In HSE06's charge +3 the stack has rebonded well beyond the defect, and an atom over 5 Å away has moved by over 1 Å. Its energy and levels include that rearrangement.", "HSE06": 1.98, "HISS": 2.45, "TASK": 0.81, "r²SCAN": 0.93}, {"member": "3 H", "note": "In HSE06 these two charges are never the lowest together. Bare: In HSE06's charge 0 and −1 a neighbouring In has moved into the vacant site and left its own, which makes another defect. So a level between such a charge and another joins two different defects. Bare: In HSE06's charge −2 and −3 a neighbouring Zn has moved into the vacant site and left its own, which makes another defect. So a level between such a charge and another joins two different defects. Bare: In HSE06 these atoms have left their sites in the clean stack, by up to 2.9 Å: in charge +1, O120 and O134; in charge 0, Zn58; in charge −1 and −3, In28 and Zn58; in charge −2, In28, Zn48 and Zn58. The energies and levels of such a charge include that rearrangement. Bare: In charge 0 and −2 the atoms ended in different forms in HSE06 and r²SCAN, so part of their difference is one of structure. Bare: In HSE06's charge +1, 0 and −1 the stack has rebonded well beyond the defect, and an atom over 5 Å away has moved by over 1 Å. Its energy and levels include that rearrangement. With the passivant: In HSE06 these atoms have left their sites in the clean stack, by up to 3.1 Å: in charge +4, +3, +1 and 0, O120 and O134; in charge +2, In28, O120 and O134. The energies and levels of such a charge include that rearrangement. With the passivant: In HSE06's charge +4, +3 and +1 the stack has rebonded well beyond the defect, and an atom over 5 Å away has moved by over 1 Å. Its energy and levels include that rearrangement. With the passivant: In HSE06 the far atoms' potential fits the model of charge +4 and +3 poorly, so its correction is less sure.", "HSE06": -0.1}]}, {"quantity": "the level 0/−1 with the passivant, in eV over the valence edge of amorphous InGaZnO₄", "methods_and_checks": ["Plane-wave PAW DFT, with waves that fade out about a cutoff of 510 eV and end at 561, the one k-point (¼, ¼, ¼) and 0.01 eV of Gaussian smearing. The meta-GGA r²SCAN and the screened hybrid HSE06 each relaxed all the atoms, at a fixed lattice. The learned potential PET-MAD proposed the forms. Each defect is in its lowest held charge, and a group such as OH is whole unless a note says otherwise. A layer's band edges are calculated apart, in the same functional on a k-mesh, and lined up by the potential at its inner atoms. They are the bulk material's, and lack a thin layer's confinement, though a monolayer's are those of the lone sheet. A crystal's have r²SCAN's shift from spin–orbit coupling, which nothing else has, and a glass's lie in the tails of its bands. Against 10 measured activation energies of H₂'s reaction with dangling bonds and of the H's loss, with zero-point terms, HSE06 was 0.35 eV off on average (16% of their size). That missed our marks, but beat predicting no change between like cases. The others' mean misses were: HISS 0.36 eV (17%), r²SCAN 0.39 eV (18%). At the Si and Ge of a channel, its barriers counted from H₂ in the gas were on average 0.33 eV too low (21%), and its energies to free an H atom 0.48 eV too high (18%). Some of the measured barriers count from H₂ dissolved in the oxide, which could move that first error by 0.1 eV (6%) either way. Those are all in Si, SiGe, SiC or SiO₂, and no other material's, passivant's or step's energy was checked. r²SCAN's anharmonic X–H stretches were on average 2.6% from 12 measured ones, some of them on free surfaces. That failed our check, as it did no better between like cases than predicting no change. Against 10 measured levels of dangling bonds at Si and SiC under SiO₂, HSE06 was 0.58 eV off on average (28% of the gap). That failed our check, as it did no better between like cases than predicting no change. On Si its +1/0 levels were on average 0.31 eV too low (28%), and its 0/−1 levels 0.13 eV too high (12%). On SiC those of a C adatom over a second-layer C, which may not be the measured centre, were 2.01 eV too high (62%). Against 46 measured levels of main-group defects in bulk crystals, placed in the middle of such stacks' channels, HSE06 gave a value for 43, and was 0.13 eV off on average (7% of the gap). That missed our marks, but beat predicting no change between like cases. Against 24 measured levels of transition metals placed likewise, HSE06 was 0.18 eV off on average (13% of the gap). That passed our check. Against 9 measured levels in insulators, which are less surely assigned, HSE06 gave a value for 7, and was 0.54 eV off on average (8% of the insulator's calculated gap), mostly too low. That missed our marks, but beat predicting no change between like cases. Against 36 measured valence offsets at insulators, HSE06 was 0.73 eV off on average (36% of their size), mostly too low. That missed our marks, but beat predicting no change between like cases. HSE06's isotropic hyperfine couplings were a median of 22% from 9 measured ones. That missed our marks, but beat predicting no change between like cases. For amorphous SiO₂ on amorphous InGaZnO₄ (model 2), the HSE06 barrier for holes from amorphous InGaZnO₄ into amorphous SiO₂, as a mean over its interfaces, is 0.48 eV (30%) under one laboratory's measurement."], "members": [{"member": "H", "note": "In HSE06 these two charges are never the lowest together. Bare: In HSE06's charge 0 and −1 a neighbouring In has moved into the vacant site and left its own, which makes another defect. So a level between such a charge and another joins two different defects. Bare: In HSE06's charge −2 and −3 a neighbouring Zn has moved into the vacant site and left its own, which makes another defect. So a level between such a charge and another joins two different defects. Bare: In HSE06 these atoms have left their sites in the clean stack, by up to 2.9 Å: in charge +1, O120 and O134; in charge 0, Zn58; in charge −1 and −3, In28 and Zn58; in charge −2, In28, Zn48 and Zn58. The energies and levels of such a charge include that rearrangement. Bare: In charge 0 and −2 the atoms ended in different forms in HSE06 and r²SCAN, so part of their difference is one of structure. Bare: In HSE06's charge +1, 0 and −1 the stack has rebonded well beyond the defect, and an atom over 5 Å away has moved by over 1 Å. Its energy and levels include that rearrangement. With the passivant: In HSE06's charge +1 and 0 a neighbouring In has moved into the vacant site and left its own, which makes another defect. So a level between such a charge and another joins two different defects. With the passivant: In HSE06 these atoms have left their sites in the clean stack, by up to 2.5 Å: in charge +2, O120 and O134; in charge +1 and 0, O120; in charge −1 and −2, In28. The energies and levels of such a charge include that rearrangement. With the passivant: In HSE06's charge +2, +1 and 0 the stack has rebonded well beyond the defect, and an atom over 5 Å away has moved by over 1 Å. Its energy and levels include that rearrangement.", "HSE06": 2.61, "HISS": 3.1, "TASK": 1.35, "r²SCAN": 1.48}, {"member": "2 H", "note": "In HSE06 these two charges are never the lowest together. Bare: In HSE06's charge 0 and −1 a neighbouring In has moved into the vacant site and left its own, which makes another defect. So a level between such a charge and another joins two different defects. Bare: In HSE06's charge −2 and −3 a neighbouring Zn has moved into the vacant site and left its own, which makes another defect. So a level between such a charge and another joins two different defects. Bare: In HSE06 these atoms have left their sites in the clean stack, by up to 2.9 Å: in charge +1, O120 and O134; in charge 0, Zn58; in charge −1 and −3, In28 and Zn58; in charge −2, In28, Zn48 and Zn58. The energies and levels of such a charge include that rearrangement. Bare: In charge 0 and −2 the atoms ended in different forms in HSE06 and r²SCAN, so part of their difference is one of structure. Bare: In HSE06's charge +1, 0 and −1 the stack has rebonded well beyond the defect, and an atom over 5 Å away has moved by over 1 Å. Its energy and levels include that rearrangement. With the passivant: In HSE06's charge +2 and +1 a neighbouring In has moved into the vacant site and left its own, which makes another defect. So a level between such a charge and another joins two different defects. With the passivant: In HSE06 these atoms have left their sites in the clean stack, by up to 2.7 Å: in charge +3, 0 and −1, O120 and O134; in charge +2, O120; in charge +1, In28 and O120. The energies and levels of such a charge include that rearrangement. With the passivant: In HSE06's charge +3 the stack has rebonded well beyond the defect, and an atom over 5 Å away has moved by over 1 Å. Its energy and levels include that rearrangement.", "HSE06": 0.7, "HISS": 1.07, "TASK": -0.17, "r²SCAN": 0.19}], "agreement": {"margin": 0.05, "HISS against HSE06": {"on_each_member's_sign": {"agree": 2, "disagree": 0}, "on_each_pair's_order": {"agree": 1, "disagree": 0}, "mean_difference": 0.43, "mean_absolute_difference_as_percent_of_the_mean_size": 26.0, "mean_absolute_difference_in_changes_between_members_as_percent_of_their_mean_size": 6.3}, "TASK against HSE06": {"on_each_member's_sign": {"agree": 1, "disagree": 1}, "on_each_pair's_order": {"agree": 1, "disagree": 0}, "mean_difference": -1.06, "mean_absolute_difference_as_percent_of_the_mean_size": 64.4, "mean_absolute_difference_in_changes_between_members_as_percent_of_their_mean_size": 20.4}, "r²SCAN against HSE06": {"on_each_member's_sign": {"agree": 2, "disagree": 0}, "on_each_pair's_order": {"agree": 1, "disagree": 0}, "mean_difference": -0.82, "mean_absolute_difference_as_percent_of_the_mean_size": 49.5, "mean_absolute_difference_in_changes_between_members_as_percent_of_their_mean_size": 32.5}}}, {"quantity": "the level +3/+2 with the passivant, in eV over the valence edge of amorphous InGaZnO₄", "methods_and_checks": ["Plane-wave PAW DFT, with waves that fade out about a cutoff of 510 eV and end at 561, the one k-point (¼, ¼, ¼) and 0.01 eV of Gaussian smearing. The meta-GGA r²SCAN and the screened hybrid HSE06 each relaxed all the atoms, at a fixed lattice. The learned potential PET-MAD proposed the forms. Each defect is in its lowest held charge, and a group such as OH is whole unless a note says otherwise. A layer's band edges are calculated apart, in the same functional on a k-mesh, and lined up by the potential at its inner atoms. They are the bulk material's, and lack a thin layer's confinement, though a monolayer's are those of the lone sheet. A crystal's have r²SCAN's shift from spin–orbit coupling, which nothing else has, and a glass's lie in the tails of its bands. Against 10 measured activation energies of H₂'s reaction with dangling bonds and of the H's loss, with zero-point terms, HSE06 was 0.35 eV off on average (16% of their size). That missed our marks, but beat predicting no change between like cases. The others' mean misses were: HISS 0.36 eV (17%), r²SCAN 0.39 eV (18%). At the Si and Ge of a channel, its barriers counted from H₂ in the gas were on average 0.33 eV too low (21%), and its energies to free an H atom 0.48 eV too high (18%). Some of the measured barriers count from H₂ dissolved in the oxide, which could move that first error by 0.1 eV (6%) either way. Those are all in Si, SiGe, SiC or SiO₂, and no other material's, passivant's or step's energy was checked. r²SCAN's anharmonic X–H stretches were on average 2.6% from 12 measured ones, some of them on free surfaces. That failed our check, as it did no better between like cases than predicting no change. Against 10 measured levels of dangling bonds at Si and SiC under SiO₂, HSE06 was 0.58 eV off on average (28% of the gap). That failed our check, as it did no better between like cases than predicting no change. On Si its +1/0 levels were on average 0.31 eV too low (28%), and its 0/−1 levels 0.13 eV too high (12%). On SiC those of a C adatom over a second-layer C, which may not be the measured centre, were 2.01 eV too high (62%). Against 46 measured levels of main-group defects in bulk crystals, placed in the middle of such stacks' channels, HSE06 gave a value for 43, and was 0.13 eV off on average (7% of the gap). That missed our marks, but beat predicting no change between like cases. Against 24 measured levels of transition metals placed likewise, HSE06 was 0.18 eV off on average (13% of the gap). That passed our check. Against 9 measured levels in insulators, which are less surely assigned, HSE06 gave a value for 7, and was 0.54 eV off on average (8% of the insulator's calculated gap), mostly too low. That missed our marks, but beat predicting no change between like cases. Against 36 measured valence offsets at insulators, HSE06 was 0.73 eV off on average (36% of their size), mostly too low. That missed our marks, but beat predicting no change between like cases. HSE06's isotropic hyperfine couplings were a median of 22% from 9 measured ones. That missed our marks, but beat predicting no change between like cases. For amorphous SiO₂ on amorphous InGaZnO₄ (model 2), the HSE06 barrier for holes from amorphous InGaZnO₄ into amorphous SiO₂, as a mean over its interfaces, is 0.48 eV (30%) under one laboratory's measurement."], "members": [{"member": "2 H", "note": "Bare: In HSE06's charge 0 and −1 a neighbouring In has moved into the vacant site and left its own, which makes another defect. So a level between such a charge and another joins two different defects. Bare: In HSE06's charge −2 and −3 a neighbouring Zn has moved into the vacant site and left its own, which makes another defect. So a level between such a charge and another joins two different defects. Bare: In HSE06 these atoms have left their sites in the clean stack, by up to 2.9 Å: in charge +1, O120 and O134; in charge 0, Zn58; in charge −1 and −3, In28 and Zn58; in charge −2, In28, Zn48 and Zn58. The energies and levels of such a charge include that rearrangement. Bare: In charge 0 and −2 the atoms ended in different forms in HSE06 and r²SCAN, so part of their difference is one of structure. Bare: In HSE06's charge +1, 0 and −1 the stack has rebonded well beyond the defect, and an atom over 5 Å away has moved by over 1 Å. Its energy and levels include that rearrangement. With the passivant: In HSE06's charge +2 and +1 a neighbouring In has moved into the vacant site and left its own, which makes another defect. So a level between such a charge and another joins two different defects. With the passivant: In HSE06 these atoms have left their sites in the clean stack, by up to 2.7 Å: in charge +3, 0 and −1, O120 and O134; in charge +2, O120; in charge +1, In28 and O120. The energies and levels of such a charge include that rearrangement. With the passivant: In HSE06's charge +3 the stack has rebonded well beyond the defect, and an atom over 5 Å away has moved by over 1 Å. Its energy and levels include that rearrangement.", "HSE06": 0.81, "HISS": 1.32, "TASK": 0.06, "r²SCAN": -0.21}, {"member": "3 H", "note": "In HSE06 these two charges are never the lowest together. Bare: In HSE06's charge 0 and −1 a neighbouring In has moved into the vacant site and left its own, which makes another defect. So a level between such a charge and another joins two different defects. Bare: In HSE06's charge −2 and −3 a neighbouring Zn has moved into the vacant site and left its own, which makes another defect. So a level between such a charge and another joins two different defects. Bare: In HSE06 these atoms have left their sites in the clean stack, by up to 2.9 Å: in charge +1, O120 and O134; in charge 0, Zn58; in charge −1 and −3, In28 and Zn58; in charge −2, In28, Zn48 and Zn58. The energies and levels of such a charge include that rearrangement. Bare: In charge 0 and −2 the atoms ended in different forms in HSE06 and r²SCAN, so part of their difference is one of structure. Bare: In HSE06's charge +1, 0 and −1 the stack has rebonded well beyond the defect, and an atom over 5 Å away has moved by over 1 Å. Its energy and levels include that rearrangement. With the passivant: In HSE06 these atoms have left their sites in the clean stack, by up to 3.1 Å: in charge +4, +3, +1 and 0, O120 and O134; in charge +2, In28, O120 and O134. The energies and levels of such a charge include that rearrangement. With the passivant: In HSE06's charge +4, +3 and +1 the stack has rebonded well beyond the defect, and an atom over 5 Å away has moved by over 1 Å. Its energy and levels include that rearrangement. With the passivant: In HSE06 the far atoms' potential fits the model of charge +4 and +3 poorly, so its correction is less sure.", "HSE06": 0.43, "HISS": 0.94, "TASK": -0.46, "r²SCAN": -0.55}], "agreement": {"margin": 0.05, "HISS against HSE06": {"on_each_member's_sign": {"agree": 2, "disagree": 0}, "on_each_pair's_order": {"agree": 1, "disagree": 0}, "mean_difference": 0.51, "mean_absolute_difference_as_percent_of_the_mean_size": 82.3, "mean_absolute_difference_in_changes_between_members_as_percent_of_their_mean_size": 0.0}, "TASK against HSE06": {"on_each_member's_sign": {"agree": 1, "disagree": 1}, "on_each_pair's_order": {"agree": 1, "disagree": 0}, "mean_difference": -0.82, "mean_absolute_difference_as_percent_of_the_mean_size": 132.3, "mean_absolute_difference_in_changes_between_members_as_percent_of_their_mean_size": 36.8}, "r²SCAN against HSE06": {"on_each_member's_sign": {"agree": 0, "disagree": 2}, "on_each_pair's_order": {"agree": 1, "disagree": 0}, "mean_difference": -1.0, "mean_absolute_difference_as_percent_of_the_mean_size": 161.3, "mean_absolute_difference_in_changes_between_members_as_percent_of_their_mean_size": 10.5}}}]}